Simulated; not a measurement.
{"formula": "SrZnAsF", "space_group": "P4/nmm", "property": "point defect", "of": {"defect": "Pm on Sr's site"}, "method": {"name": "r²SCAN supercell at one k-point, searched from several starting structures in PBEsol, corrected for its size, and set against HSE06's band edges, with the 4f electrons of Pm held in the core, as many as Pm³⁺ has", "program": "VASP 6.6.1, with our DFT code for the band edges and the permittivity, and pydefect 0.10.1 for the correction", "known_error": "This sort of defect wasn't checked systematically, but donors' levels deeper than 0.1 eV were 0.4 eV from measured ones on average, and anion vacancies' 0.6 eV; any level at which the 4f shell of Pm gains or loses an electron is missing, and so is any charge that needs one; formation energies were 0.5 eV off for Schottky and Frenkel pairs, nearly all in halides, and a like calculation of neutral oxygen vacancies was 0.8 eV off."}, "notes": ["Charges from +1 to −1 were calculated, in a supercell of 64 atoms whose images lie 11.6 Å apart. There, at one mean-value k-point, away from Γ, VASP relaxed seven defect structures with PBEsol, and then, with r²SCAN, the best at each charge that the defect held. A relaxation stops, often at its first step in the second functional, once it is predicted to gain under 4 meV more in the first or 8 meV in the second, and that gain is counted. One that runs out of steps may have up to 50 meV left. The size correction (after Kumagai and Oba) uses a static permittivity of 13.1 to 17.0 by axis.", "Only the nearest neighbours are listed, so longer bonds may be left out."], "caution": "Some of these results are doubtful; see the notes after them.", "values": {"host_band_gap_eV": 1.5, "stable_charges": [1, 0], "further_charges_may_be_stable": true, "transition_levels": [{"charges": "+1/0", "above_valence_band_eV": 1.49, "below_conduction_band_eV": 0.01, "kind": "shallow donor"}], "formation_energy_with_fermi_level_at_valence_band_top_eV": {"+1": -0.41, "0": 1.08}, "formation_energy_with_fermi_level_in_mid_gap_eV": 0.34, "growth_for_these_energies": {"favours_the_defect": "most", "chemical_potentials_from_elements_at_0_K_eV": {"Pm": -3.01, "Sr": -2.91}, "in_equilibrium_with": ["solid PmAs (structure by analogy)", "solid PmF₃ (structure by analogy)", "solid Sr₄Zn₅₁ from the Materials Project", "solid PmZn₃As₃ (structure by analogy)"]}}, "structure": {"origin_choice": 2, "cell": {"a": 4.099, "c": 9.124}, "sites": [["Sr", "2c", 0.25, 0.25, 0.3468], ["Zn", "2a", 0.75, 0.25, 0], ["As", "2c", 0.25, 0.25, 0.8318], ["F", "2b", 0.75, 0.25, 0.5]], "relaxed_in": "r²SCAN", "starting_structure": "a calculated one from the Materials Project"}, "ground_state": {"method": "r²SCAN", "program": "our DFT code", "energy_above_hull_meV_per_atom": 0, "magnetic_order": "none"}, "notes_on_the_results": {"notes": ["Aligned by the mean electrostatic potential, HSE06's valence-band top lies 0.22 eV below r²SCAN's, and its conduction-band bottom 0.21 eV above r²SCAN's, whose gap is 1.07 eV with the supercell's settings. Unless it is said below, a deep level stays put while those edges move, so its depth changes by that edge's shift.", "The level (+1/0) is shallow: no deeper state of its electron was found by a search that began in PBEsol, and a hydrogen-like model with a calculated band mass of 0.25 free-electron masses binds it by roughly 0.014 eV.", "At a charge of +1, it has 4 F at 2.37 Å and 4 As at 3.22 Å, where Sr had 4 F at 2.48 Å and 4 As at 3.32 Å.", "The 4f electrons of Pm are held in the core, so any band edge, level or trapping that they would bring is left out. At a charge of −1 the extra electrons spread widely from each of the search's usual starting structures that settled in PBEsol, whose conduction band lies too low. So two distorted starting structures were relaxed again at a k-point where that band lies 0.83 eV higher. None gave a settled structure with those electrons localised in the gap. A DX centre isn't ruled out.", "F₂ is taken as no richer than at 1000 K and 1 bar, and all else is at 0 K. With the Fermi level less than 0.41 eV above the valence-band top its energy is below zero, so it would form until it had pushed the Fermi level back.", "The remaining notes are on the crystal's structure and ground state.", "At its size, the gap in r²SCAN is typically 20 to 40% too narrow, by our tests, and can be under half the real one."]}, "run_times": {"this_property": ["Our DFT code, r²SCAN single point (8 atoms, 64 k-points): 6 s on 4 vCPUs (AMD EPYC).", "Our DFT code, HSE06 single point (8 atoms, 147 k-points): 24 s on 16 vCPUs (AMD EPYC).", "Our DFT code, r²SCAN single point with band energies (8 atoms, 128 k-points, bands at 4 k-points): 12 s on 4 vCPUs (Intel Xeon).", "Our DFT code, r²SCAN DFPT Γ-point phonons, permittivity and Born charges with their ground state (8 atoms, 144 k-points, 1,152-point k-mesh for the density and further k-points of its own for the field's response): 74 s on 16 vCPUs (AMD EPYC).", "pydefect, finite-size charge corrections, 6 runs: 2 s each on 4 vCPUs (Intel Xeon), summing to 12 s.", "Its runs, timed or not, include those on the perfect crystal, and any on an element, but not those behind its hull of competing phases."]}}